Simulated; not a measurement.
{"formula": "Pb4ZrTi3O12", "space_group": "I4mm", "property": "point defect", "of": {"defect": "Al on Zr's site"}, "method": {"name": "HSE06 supercell at one k-point, with the atoms held where r²SCAN left them after a search in PBEsol, and corrected for its size", "program": "VASP 6.6.1, with our DFT code for the band gap and the permittivities, and pydefect 0.10.1 for the correction", "known_error": "Only two deep acceptors' levels were checked, which were 0.06 and 0.13 eV deeper than measured; it binds localised holes less deeply than our study in r²SCAN, by up to 2 eV in the widest gaps."}, "notes": ["Charges from +3 to −1 were calculated, in a supercell of 80 atoms whose images lie 11.1 Å apart. There, at one mean-value k-point, away from Γ, VASP relaxed 13 defect structures with PBEsol, and then, with r²SCAN, the best at each charge that the defect held. A relaxation stops, often at its first step in the second functional, once it is predicted to gain under 4 meV more in the first or 8 meV in the second, and that gain is counted. One that runs out of steps may have up to 50 meV left. The size correction (after Kumagai and Oba) uses a static permittivity of 20 to 99 by axis.", "This Al has no valence electron left to give once the defect's charge is −1, so at +1 the further holes are on the host's atoms, some of which may have formed a new bond. Only the nearest neighbours are listed, so longer bonds may be left out.", "The remaining notes are on the crystal's structure and ground state.", "The gap in r²SCAN is typically 20 to 30% too narrow, by our tests."], "caution": "Some of these results are doubtful; see the notes after them.", "values": {"host_band_gap_eV": 3.33, "stable_charges": [1, -1], "further_charges_may_be_stable": true, "transition_levels": [{"charges": "+1/-1", "above_valence_band_eV": 0.11, "below_conduction_band_eV": 3.22}]}, "structure": {"cell": {"a": 7.869, "c": 8.669}, "sites": [["Pb", "8c", 0.241, 0.241, 0], ["Zr", "2a", 0, 0, 0.2853], ["Ti", "2a", 0, 0, 0.7703], ["Ti", "4b", 0, 0.5, 0.2744], ["O", "2a", 0, 0, 0.0594], ["O", "2a", 0, 0, 0.5675], ["O", "4b", 0, 0.5, 0.0734], ["O", "8d", 0.2482, 0, 0.8185], ["O", "8d", 0.2601, 0, 0.3261]], "relaxed_in": "r²SCAN", "starting_structure": "an ordered model of a disordered alloy, made by putting other elements into a structure from the Materials Project or the Crystallography Open Database and relaxing it with the learned potential PET-OMat"}, "ground_state": {"method": "r²SCAN", "program": "our DFT code", "energy_above_hull_meV_per_atom": 17, "magnetic_order": "none"}, "notes_on_the_results": {"notes": ["VASP then ran HSE06 on three of the defect's structures and on the perfect cell, with the atoms held. Those are the states that were stable in r²SCAN or might become so, and the hybrid hasn't tested any other charge. The valence-band top is the perfect cell's highest level, moved by r²SCAN's step from its k-point to the true top, and the gap of 3.3 eV is HSE06's by our DFT code. These values leave out spin–orbit coupling, which narrows the ground state's gap by 0.02 eV.", "As the Fermi level rises through the gap, the defect's charge goes from +1 to −1. (+1/−1) lies 0.11 eV above the valence-band top and 3.22 eV below the conduction-band bottom. It takes more than one electron at once (negative U), and there the charge 0 lies 0.11 eV higher by a hydrogen-like estimate.", "Counting from the valence-band top, the study from r²SCAN's energies, in the same gap, has (0/−1) at 0.11 eV. That study's energy at a charge of 0 isn't plain r²SCAN's, whose self-interaction tends to spread a carrier. The trapped hole's energy is taken from its orbital, as calculated in the same structure without that carrier.", "At a charge of −1, it has 5 O at 1.80 to 1.94 Å, where Zr had 5 O at 1.96 to 2.08 Å. At a charge of +1, it has 6 O at 1.82 to 2.00 Å, where Zr had 5 O at 1.96 to 2.08 Å, and lies 0.5 Å off the site, and one O atom has moved 1.3 Å off its site.", "At a charge of +1, HSE06 leaves a force of 0.9 eV/Å, net of any in the perfect cell, on an atom, so that state might gain up to some tenths of an eV by relaxing.", "No starting structure put a second hole into the first one's distortion, so a state with two may lie lower than any here, which would deepen its level or add one.", "A charge of 0 came out stable in r²SCAN, and here its energy is only an estimate, so the level that skips it may be false.", "The level (+1/−1) lies so near the valence-band top that the charge +1 may not be stable. In such a compound of Pb and Ti, HSE06's gap may be too wide as well as too narrow, and the levels' depths err with it."]}, "run_times": {"this_property": ["Our DFT code, r²SCAN single point (20 atoms, 32 k-points): 10 s on 4 vCPUs (AMD EPYC).", "Our DFT code, HSE06 single point (20 atoms, 32 k-points): 41 s on 16 vCPUs (AMD EPYC).", "Our DFT code, r²SCAN single point with band energies (20 atoms, 4×4×4 k-mesh, bands at 4 k-points): 15 s on 4 vCPUs (AMD EPYC).", "Our DFT code, r²SCAN DFPT Γ-point phonons, permittivity and Born charges with their ground state (20 atoms, 75 k-points, 75-point k-mesh for the density and further k-points of its own for the field's response): 69 s on 16 vCPUs (AMD EPYC).", "Our DFT code, r²SCAN DFPT Γ-point phonons with their ground state (20 atoms, 6×6×6 k-mesh): 2.3 min on 16 vCPUs (AMD EPYC).", "pydefect, finite-size charge corrections, 21 runs: 2 to 5 s each on 4 vCPUs, summing to 62 s.", "Its runs, timed or not, include those on the perfect crystal, and the semilocal search for the defect's structures."]}}